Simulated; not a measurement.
{"formula": "Cs6VCl8", "space_group": "Fm-3m", "property": "band gap", "method": {"name": "HSE06, without phonons or spin–orbit coupling", "program": "dft", "known_error": "In our tests on 44 magnetic insulators of 3d metals, HSE06 missed the measured gap, mostly an edge of absorption, by 0.7 eV on average, and was usually too wide."}, "notes": ["The least direct gap is taken within one spin.", "Excitations within a partly filled d shell can absorb light far below this gap.", "The remaining notes are on the crystal's structure and ground state.", "r²SCAN+U+rVV10 can choose the wrong magnetic order, or give one to a crystal that really has none."], "caution": "The crystal's structure or ground state is in some doubt; see the notes after the results.", "structure": {"cell": {"a": 13.48}, "sites": [["Cs", "24d", 0, 0.25, 0.25], ["V", "4a", 0, 0, 0], ["Cl", "8c", 0.25, 0.25, 0.25], ["Cl", "24e", 0.1907, 0, 0]], "relaxed_in": "r²SCAN+U+rVV10 (U = 1 eV on V)", "starting_structure": "a guess, made by putting other elements into another crystal's structure, and relaxing or resizing it with learned potentials"}, "values": {"band_gap_eV": 3.16, "gap_type": "indirect", "valence_top_at": "X", "conduction_bottom_at": "Γ", "least_direct_gap_eV": 3.24, "least_direct_gap_at": "Γ", "sizes_of_the_largest_moments_within_atomic_spheres_μB": {"V": 2.57}}, "ground_state": {"method": "r²SCAN+U+rVV10", "program": "dft", "energy_above_hull_meV_per_atom": 86, "band_gap_eV": 2.37, "magnetic_order": "ferromagnetic", "kind_of_order_is_decided_in_this_method": false}, "notes_on_the_results": {"notes": ["Both edges belong to the majority spin.", "The remaining notes are on the crystal's structure and ground state.", "The magnetic order is undecided, since the lowest states are too close to rank with confidence. The spins lie 9.5 Å or more apart and hardly couple, so they would be paramagnetic at all but the lowest temperatures."]}, "run_times": {"this_property": ["HSE06 single point with band energies (15 atoms, 16 k-points, bands at 2 k-points, spin-polarised): 70 s on 16 vCPUs (Intel Xeon)."]}}